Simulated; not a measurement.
{"formula": "BaS3", "space_group": "P2_12_12", "property": "point defect", "of": {"defect": "S vacancy", "site": ["S", "4c", 0.1861, 0.2092, 0.5925]}, "method": {"name": "DD-RSH-CAM supercell at one k-point, with the atoms held where r²SCAN+rVV10 left them after a search in PBEsol, and corrected for its size", "program": "VASP 6.6.1, with our DFT code for the band gap and the permittivities, and pydefect 0.10.1 for the correction", "known_error": "Seven anion vacancies' levels were 0.2 eV from measured ones on average."}, "notes": ["Charges from +2 to −2 were calculated, in a supercell of 48 atoms whose images lie 9.8 Å apart. There, at one mean-value k-point, away from Γ, VASP relaxed 17 defect structures with PBEsol, and then, with r²SCAN+rVV10, the best at each charge that the defect held. A relaxation stops, often at its first step in the second functional, once it is predicted to gain under 4 meV more in the first or 8 meV in the second, and that gain is counted. One that runs out of steps may have up to 50 meV left. The size correction (after Kumagai and Oba) uses a static permittivity of 9.4 to 13.2 by axis. Of three sites it is on the one that is lowest at a charge of 0, by 0.00 and 0.01 eV in PBEsol. Its other charges were started only there, and on another site its levels may differ.", "VASP then ran DD-RSH-CAM on four of the defect's structures and on the perfect cell, with the atoms held. Those are the states that were stable in r²SCAN or might become so, and the hybrid hasn't tested any other charge. The valence-band top is the perfect cell's highest level, moved by r²SCAN's step from its k-point to the true top, and the gap of 2.5 eV is DD-RSH-CAM's by our DFT code. DD-RSH-CAM's share of exact exchange falls from 100% at short range to 18% at long range, which is the inverse of the crystal's electronic permittivity, and is half way between at 0.4 Å.", "The remaining notes are on the crystal's structure and ground state.", "A real form can lie above another if it is made at high pressure or temperature. DFT can also misrank two forms, as r²SCAN puts rutile above anatase, and hcp Co above bcc.", "The gap in r²SCAN+rVV10 is typically 20 to 30% too narrow, by our tests."], "caution": "Some of these results are doubtful; see the notes after them.", "structure": {"cell": {"a": 8.424, "b": 9.987, "c": 5.043}, "sites": [["Ba", "2a", 0, 0, 0.0142], ["Ba", "2b", 0, 0.5, 0.9727], ["S", "4c", 0.1861, 0.2092, 0.5925], ["S", "4c", 0.2447, 0.0076, 0.5308], ["S", "4c", 0.2499, 0.2491, 0.9857]], "relaxed_in": "r²SCAN+rVV10", "starting_structure": "a calculated one from the Materials Project"}, "values": {"stable_charges": null, "transition_levels": null}, "ground_state": {"method": "r²SCAN+rVV10", "program": "our DFT code", "energy_above_hull_meV_per_atom": 59, "magnetic_order": "none"}, "notes_on_the_results": {"notes": ["The perfect crystal gains by a distortion that a defect or a carrier set off in another calculation, so it is probably unstable at 0 K, and these numbers are for the undistorted form.", "Its levels in DD-RSH-CAM aren't settled, since at a charge of +2 a carrier has a wide orbital, which in so small a cell gains up to 0.3 eV too much by exchange with itself.", "Counting from the valence-band top, the study from r²SCAN+rVV10's energies, in HSE06's gap of 2.0 eV, has (0/−2) at 1.52 eV. That puts (0/−2) 0.46 eV below HSE06's conduction-band bottom.", "These further numbers aren't settled. By DD-RSH-CAM's own states, at +2, 0, −1 and −2, (+2/0) lies 0.44 eV above the valence-band top, and (0/−2) lies 0.44 eV below the conduction-band bottom. The energy of so spread a hole depends on the cell. At its one k-point, the perfect crystal's highest filled level lies 0.09 eV below the valence-band top, and the hole gains up to 0.30 eV by exchange with itself.", "The remaining notes are on the crystal's structure and ground state.", "The crystal lies 59 meV per atom above another structure of this formula, one from the Materials Project in space group P-42_1m."]}, "run_times": {"this_property": ["Our DFT code, r²SCAN DFPT permittivity and Born charges with their ground state (16 atoms, 48 k-points, further k-points of its own for the field's response): 50 s on 16 vCPUs (AMD EPYC).", "Our DFT code, RPA@r²SCAN dielectric matrix at one q-point with its ground state (16 atoms, 2 k-points, 1,770 empty bands, 150 eV screening cutoff): 1.7 min on 16 vCPUs (AMD EPYC).", "Our DFT code, DD-RSH-CAM single point (16 atoms, 32 k-points): 2.0 min on 32 vCPUs (AMD EPYC).", "Our DFT code, DD-RSH-CAM's screened stand-in single point with band energies (16 atoms, 32 k-points, bands at 3 k-points): 2.4 min on 32 vCPUs (AMD EPYC).", "Our DFT code, r²SCAN single point, 2 runs (16 atoms): 26 s (24 k-points) and 27 s (96 k-points) on 4 vCPUs (Intel Xeon).", "Our DFT code, r²SCAN single point with band energies (16 atoms, 24 k-points, bands at 54 k-points): 11 s on 16 vCPUs (AMD EPYC).", "Our DFT code, r²SCAN single point with band energies, 2 runs (16 atoms, 24 k-points): 19 s (bands at 22 k-points) and 20 s (bands at 21 k-points) on 4 vCPUs (AMD EPYC).", "Our DFT code, HSE06 single point with band energies (16 atoms, 32 k-points, bands at 3 k-points): 2.0 min on 32 vCPUs (AMD EPYC).", "Our DFT code, r²SCAN single point with band energies (16 atoms, 54 k-points, bands at 4 k-points): 17 s on 4 vCPUs (AMD EPYC).", "Our DFT code, r²SCAN DFPT Γ-point phonons, permittivity and Born charges with their ground state (16 atoms, 48 k-points, further k-points of its own for the field's response): 83 s on 16 vCPUs (AMD EPYC).", "pydefect, finite-size charge corrections, 18 runs: 2 to 3 s each on 4 vCPUs (AMD EPYC), summing to 52 s.", "Its runs, timed or not, include those on the perfect crystal, and the semilocal search for the defect's structures."]}}